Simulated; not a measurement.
{"title": "SiH₄(g) → SiH₃* + H*, at a threefold atom at the trench's edge and the dimer atom that it bears (bare In and bare As) on InAs(001)-β2(2×4)", "sort": "dissociative adsorption", "process": "epitaxy on InAs from the vapour, or its doping, pretreatment or contamination", "equation": "SiH₄(g) → SiH₃* + H*", "surface": "InAs(001)-β2(2×4): two As dimers on top and one in a trench. It is clean. The site is a threefold atom at the trench's edge and the dimer atom that it bears (In and As), which are bare. In the equation, * marks a group on the surface.", "molecules": ["silane"], "series": [{"series": "dissociative adsorption, as the crystal changes (reaction: SiH₄(g) → SiH₃* + H*; face: (001)-β2(2×4); cover of the other sites: none; site: a threefold atom at the trench's edge and the dimer atom that it bears)", "what_changes": "the crystal", "here": "InAs, at a threefold atom at the trench's edge and the dimer atom that it bears (bare In and bare As)"}, {"series": "dissociative adsorption, as the reaction changes (crystal: InAs; face: (001)-β2(2×4); cover of the other sites: none; at a threefold atom at the trench's edge and the dimer atom that it bears (bare In and bare As))", "what_changes": "the reaction", "here": "SiH₄(g) → SiH₃* + H*"}, {"series": "dissociative adsorption, as the site changes (reaction: SiH₄(g) → SiH₃* + H*; crystal: InAs; face: (001)-β2(2×4); cover of the other sites: none)", "what_changes": "the site", "here": "at a threefold atom at the trench's edge and the dimer atom that it bears (bare In and bare As)"}], "method": {"slab": "The slab has 7 atomic layers, and was built at the bulk's r²SCAN+rVV10 lattice constants. Its lowest two layers are held, as is the underside's ending of H on three dangling bonds in four. The top's reconstruction and cover were chosen, and weren't tested against others. For this record DFT relaxed all but the 56 held atoms of the slab's 124 (In₄₄As₅₆H₂₄), in a periodic cell of 17.20 by 17.20 Å at 90° (2.96 nm²) that is 25 Å high.", "dft": "Plane-wave PAW DFT in our DFT code, with a cutoff of 510 eV (around which the plane waves fade out), the single k-point (0.25, 0.25), Gaussian smearing of 0.02 eV and a dipole correction. Each gas is one molecule in a box, at the same cutoff. Structures were converged on r²SCAN+rVV10's own forces, to 0.03 eV/Å unless a doubt says otherwise, by our optimiser, in which a learned potential only chooses the next point. Each energy is then a single point with a search for lower electronic states, magnetic ones included. The values in HSE06-D3(BJ), rev-vdW-DF2 and RPBE are such single points on r²SCAN+rVV10's structures, and not those methods' own minima or saddles. RPBE has no dispersion term, so can put a state that dispersion binds, as it does a large adsorbed molecule, far too high.", "search": "Paths were searched with the potential PET-MAD (PET-MAD-S 1.6, learned from r²SCAN without spin), with D3(BJ) added. From 2 choices of reacting atoms it relaxed 100 poses with the bonds half made, tried to climb from 18 of them to saddles, and drove the bonds from 10 other starts, and found 25 paths, repeats included. The choices were of these sorts: SiH₃ goes to the In atom and H to the As atom; SiH₃ goes to the As atom and H to the In atom. 3 of the lowest paths were then tried in DFT. The record gives one that runs downhill from the gas if there is one, and otherwise the lowest, preferring those without side reactions. Each saddle has a negative curvature in DFT, and was followed down on both sides. A lower path, or another reaction altogether, may exist. Any barrier between the gas and the path's start wasn't searched for in DFT.", "zero_point_terms": "They are harmonic, from the vibrations of 11 atoms at and around the reacting bonds, with all the others held. Each is for r²SCAN+rVV10's own states, and needn't suit a method whose value is between others.", "warnings": "The optimiser's points go through the program's interface for dynamics, which can warn of a trajectory's energy whenever the search jumps to an unrelated structure. A real change of electronic state at a given structure shows against its single point, and is then listed as a doubt."}, "known_errors": ["This sort of step missed our check against measurements. Against 3 measured activation energies of hydrides' and HCl's sticking on Si(001) and Ge(001), with zero-point terms added and the lowest of our mechanisms for each, r²SCAN+rVV10 was off by 0.33 eV on average (98% of their mean size), and too low in each. On the same structures the error was 0.26 eV (77%) in HSE06-D3(BJ), 0.21 eV (62%) in rev-vdW-DF2, 0.19 eV (57%) in RPBE. An apparent activation energy of sticking is only a rough measure of the saddle's energy from the gas.", "In 94 random steps of this kind, a second search with two to four times the tries found a path more than 0.1 eV lower, or one with no barrier, in 6, where barriers averaged 1.0 eV. Six slower ones hadn't ended, and neither search can find a mechanism that wasn't among its routes.", "On our structures, mostly of non-metals, VASP's single points repeated 133 of r²SCAN+rVV10's barriers to 0.008 eV on average (1% of their mean size), and 159 reaction energies to 0.012 eV (1%). A finer k-mesh moved such values by under 0.01 eV on average (under 1%), and by 0.17 eV at most.", "Energies are electronic ones, extrapolated to no smearing, with no zero-point, thermal or entropy terms and no spin–orbit coupling. They hold for this slab and coverage, and the slab's size wasn't varied for this case."], "reacting_bonds": {"site_and_mechanism": "SiH₃ goes to the As atom and H to the In atom", "bonds_to_form": ["Si125–As4", "H126–In14"], "bonds_to_break": ["Si125–H126"]}, "outcome": "One saddle was found on the path.", "values": [{"quantity": "barrier", "definition": "The energy of the saddle less that of the adsorbed complex. The path itself starts 0.09 eV above the latter, and no barrier between those two was calculated.", "eV": {"r²SCAN+rVV10": 1.22, "HSE06-D3(BJ)": 1.26, "rev-vdW-DF2": 1.26, "RPBE": 1.07}, "agreement": "The slab's 3 methods with dispersion span 0.04 eV, or 3% of r²SCAN+rVV10's value.", "zero_point_term_to_add_eV": {"r²SCAN+rVV10": -0.04}}, {"quantity": "saddle's energy from the gas", "definition": "The energy of the saddle less that of the reactants apart. It's negative where the saddle lies below the gas's level.", "eV": {"r²SCAN+rVV10": 0.86, "HSE06-D3(BJ)": 0.76, "rev-vdW-DF2": 0.97, "RPBE": 1.28}, "agreement": "The slab's 3 methods with dispersion agree on the sign, and span 0.21 eV, or 24% of r²SCAN+rVV10's value. RPBE, without dispersion, has the same sign as r²SCAN+rVV10.", "zero_point_term_to_add_eV": {"r²SCAN+rVV10": -0.01}}, {"quantity": "reverse barrier", "definition": "The energy of the saddle less that of the path's end.", "eV": {"r²SCAN+rVV10": 1.3, "HSE06-D3(BJ)": 1.37, "rev-vdW-DF2": 1.21, "RPBE": 1.19}, "agreement": "The slab's 3 methods with dispersion span 0.16 eV, or 12% of r²SCAN+rVV10's value.", "zero_point_term_to_add_eV": {"r²SCAN+rVV10": -0.01}}, {"quantity": "largest rise", "definition": "Each method's own largest rise from one state to a later one, between the reactants and the products, among the states that it calculated. In r²SCAN+rVV10 it's from the adsorbed complex to the saddle.", "eV": {"r²SCAN+rVV10": 1.22, "HSE06-D3(BJ)": 1.26, "rev-vdW-DF2": 1.26, "RPBE": 1.28}, "agreement": "The slab's 3 methods with dispersion span 0.04 eV, or 3% of r²SCAN+rVV10's value.", "zero_point_term_to_add_eV": {"r²SCAN+rVV10": -0.04}}, {"quantity": "adsorption energy", "definition": "The energy of the adsorbed complex less that of the reactants apart. It's negative where the gas binds, before it reacts. Only places near the reacting sites were searched.", "eV": {"r²SCAN+rVV10": -0.36, "HSE06-D3(BJ)": -0.5, "rev-vdW-DF2": -0.29, "RPBE": 0.21}, "agreement": "The slab's 3 methods with dispersion agree on the sign, and span 0.21 eV, or 58% of r²SCAN+rVV10's value. RPBE, without dispersion, has the opposite sign to r²SCAN+rVV10.", "zero_point_term_to_add_eV": {"r²SCAN+rVV10": 0.03}}, {"quantity": "reaction energy", "definition": "The energy of the path's end less that of the reactants apart. It's negative where the step releases energy. The product is the minimum in which this path ends, and may not be the lowest.", "eV": {"r²SCAN+rVV10": -0.44, "HSE06-D3(BJ)": -0.61, "rev-vdW-DF2": -0.24, "RPBE": 0.09}, "agreement": "The slab's 3 methods with dispersion agree on the sign, and span 0.37 eV, or 84% of r²SCAN+rVV10's value. RPBE, without dispersion, has the opposite sign to r²SCAN+rVV10.", "zero_point_term_to_add_eV": {"r²SCAN+rVV10": 0.0}}], "rate_constants": {"about": "log₁₀ of rates in s⁻¹ over one saddle at one site, by harmonic transition-state theory. Each takes its method's energies, and r²SCAN+rVV10's quantum vibrations of the atoms that the zero-point terms cover, with those under 50 cm⁻¹ raised to that. The spread is that of the methods with dispersion. It isn't the whole error, since tunnelling, other paths, anharmonic motion and the other atoms' entropy are left out. None is given where a barrier is too low for the theory, or from a molecule that the method binds by under 3kT. They haven't been checked against measurements, and aren't rates of growth or etching.", "tables": [{"of": "From the gas over the saddle. It's for a free site and an ideal gas at 1 Torr, and holds while adsorbed molecules mostly desorb again. None is given where they would mostly fill the site.", "rates": [{"celsius": 400, "log10_per_second": {"r²SCAN+rVV10": -3.6, "HSE06-D3(BJ)": -2.9, "rev-vdW-DF2": -4.4, "RPBE": -6.8}, "spread_in_decades": 1.5}, {"celsius": 550, "log10_per_second": {"r²SCAN+rVV10": -2.3, "HSE06-D3(BJ)": -1.7, "rev-vdW-DF2": -3.0, "RPBE": -4.9}, "spread_in_decades": 1.3}, {"celsius": 700, "log10_per_second": {"r²SCAN+rVV10": -1.4, "HSE06-D3(BJ)": -0.9, "rev-vdW-DF2": -2.0, "RPBE": -3.6}, "spread_in_decades": 1.1}]}, {"of": "From the adsorbed complex over the saddle. The molecule can desorb instead, so this doesn't rank gases by how readily they react.", "rates": [{"celsius": 400, "log10_per_second": {"r²SCAN+rVV10": 3.1, "HSE06-D3(BJ)": 2.8, "rev-vdW-DF2": 2.8, "RPBE": null}, "spread_in_decades": 0.3}, {"celsius": 550, "log10_per_second": {"r²SCAN+rVV10": 4.7, "HSE06-D3(BJ)": 4.4, "rev-vdW-DF2": 4.4, "RPBE": null}, "spread_in_decades": 0.3}, {"celsius": 700, "log10_per_second": {"r²SCAN+rVV10": 5.8, "HSE06-D3(BJ)": 5.6, "rev-vdW-DF2": 5.6, "RPBE": null}, "spread_in_decades": 0.2}]}, {"of": "Backwards from the path's end over the saddle.", "rates": [{"celsius": 400, "log10_per_second": {"r²SCAN+rVV10": 2.8, "HSE06-D3(BJ)": 2.3, "rev-vdW-DF2": 3.5, "RPBE": 3.6}, "spread_in_decades": 1.2}, {"celsius": 550, "log10_per_second": {"r²SCAN+rVV10": 4.6, "HSE06-D3(BJ)": 4.2, "rev-vdW-DF2": 5.2, "RPBE": 5.2}, "spread_in_decades": 1.0}, {"celsius": 700, "log10_per_second": {"r²SCAN+rVV10": 5.8, "HSE06-D3(BJ)": 5.4, "rev-vdW-DF2": 6.3, "RPBE": 6.4}, "spread_in_decades": 0.9}]}]}, "states": {"about": "All of these are r²SCAN+rVV10's, unless a key names another method. An atom's number is its place in the cell, and a bonded neighbour is any atom within about 1.3 times the sum of the covalent radii, which at a saddle can be a mere contact. Energies count from the surface before the step, with any arriving gas far away. An imaginary wavenumber is from DFT's curvature along a direction that the optimiser's model gave, so its size is a lower limit. Stiff vibrations are the harmonic ones above 1300 cm⁻¹, of the atoms around the reacting bonds alone. Bader's charges are left out where their basins were doubtful, and on a slab with covalent bonds between like atoms, where their signs can mislead. Löwdin's are on another scale, and are too positive by the electrons that their orbitals miss, as their mean shows. A slab's gap and edges are those of the whole thin slab at its k-points, surface states and underside included, so they aren't the material's own. Those points omit Γ, so they can overstate even the slab's gap, and serve only to compare states. Where a molecule has no bound empty level, its LUMO is a state of its box. The dipole is the whole cell's, and is positive where its positive end is on top.", "in_order": [{"state": "the surface before the step", "is": "a minimum", "bonded_neighbours_Å": {"As4": "As6 2.48, In14 2.59, In13 2.71", "In14": "As4 2.59, As31 2.61, As27 2.65"}, "loewdin_charges_e": {"As4": -0.12, "In14": 0.36, "mean of all atoms": 0.03}, "gap_eV": {"r²SCAN+rVV10": 1.1, "HSE06-D3(BJ)": 1.47}, "band_edges_from_the_vacuum_eV": {"r²SCAN+rVV10": {"highest_filled": -5.26, "lowest_empty": -4.15}, "HSE06-D3(BJ)": {"highest_filled": -5.45, "lowest_empty": -3.98}}, "dipole_e_Å": -0.65}, {"state": "the arriving gas", "is": "a molecule of SiH₄", "lengths_Å": {"Si125–H126": 1.48}, "stiff_vibrations_per_cm": [2237, 2242, 2243, 2244], "bonded_neighbours_Å": {"Si125": "H128 1.48, H127 1.48, H126 1.48, H129 1.48", "H126": "Si125 1.48"}, "loewdin_charges_e": {"Si125": 0.56, "H126": -0.08, "mean of all atoms": 0.05}, "homo_lumo_gap_eV": {"r²SCAN+rVV10": 8.81, "HSE06-D3(BJ)": 9.0}}, {"state": "the adsorbed complex", "is": "a minimum off the path, the lowest that was found with the gas whole, which may lie at another site", "energy_eV": -0.36, "lengths_Å": {"Si125–H126": 1.48, "H129–In14": 2.51, "Si125–In14": 3.59}, "stiff_vibrations_per_cm": [2106, 2212, 2245, 2259], "bonded_neighbours_Å": {"In14": "As4 2.59, As31 2.61, As27 2.67", "Si125": "H127 1.48, H128 1.48, H126 1.48, H129 1.50", "H126": "Si125 1.48", "H129": "Si125 1.50"}, "loewdin_charges_e": {"In14": 0.35, "Si125": 0.57, "H126": -0.1, "H129": -0.1, "mean of all atoms": 0.03}, "gap_eV": {"r²SCAN+rVV10": 1.11, "HSE06-D3(BJ)": 1.47}, "dipole_e_Å": -0.58}, {"state": "the path's start", "is": "a minimum", "energy_eV": -0.27, "lengths_Å": {"Si125–As4": 4.44, "H126–In14": 2.49, "Si125–H126": 1.5}}, {"state": "the saddle", "is": "a saddle", "energy_eV": 0.86, "lengths_Å": {"Si125–As4": 2.64, "H126–In14": 1.93, "Si125–H126": 1.73}, "angles_deg": {"H126–Si125–As4": 79, "Si125–H126–In14": 124}, "imaginary_wavenumber_per_cm": 392, "stiff_vibrations_per_cm": [1421, 2109, 2143, 2213], "bonded_neighbours_Å": {"As4": "As6 2.47, In14 2.63, In13 2.70, Si125 2.64", "In14": "H126 1.93, As31 2.61, As4 2.63, As27 2.65, Si125 3.24", "Si125": "H128 1.48, H127 1.50, H129 1.50, H126 1.73, As4 2.64, In14 3.24", "H126": "Si125 1.73, In14 1.93"}, "loewdin_charges_e": {"As4": -0.15, "In14": 0.37, "Si125": 0.57, "H126": -0.15, "mean of all atoms": 0.03}, "gap_eV": {"r²SCAN+rVV10": 1.12, "HSE06-D3(BJ)": 1.49}, "dipole_e_Å": -0.68}, {"state": "the path's end", "is": "a minimum", "energy_eV": -0.44, "lengths_Å": {"Si125–As4": 2.34, "H126–In14": 1.73, "Si125–H126": 4.3}, "stiff_vibrations_per_cm": [1758, 2208, 2230, 2240], "bonded_neighbours_Å": {"As4": "Si125 2.34, As6 2.48, In14 2.70, In13 2.71", "In14": "H126 1.73, As31 2.64, As27 2.69, As4 2.70", "Si125": "H129 1.48, H127 1.48, H128 1.49, As4 2.34", "H126": "In14 1.73"}, "loewdin_charges_e": {"As4": -0.07, "In14": 0.31, "Si125": 0.52, "H126": -0.12, "mean of all atoms": 0.03}, "gap_eV": {"r²SCAN+rVV10": 1.13, "HSE06-D3(BJ)": 1.49}, "dipole_e_Å": -0.44}]}, "structures": {"about": "Positions in Å of the reacting groups and the atoms that hold them, with the vacuum along +z. The slab is periodic in its plane, so two bonded atoms may be printed a cell apart. The minima and saddles are r²SCAN+rVV10's.", "the path's start": "As4 8.69 7.33 16.24; As6 8.67 9.82 16.26; In13 6.58 6.69 14.66; In14 10.25 6.61 14.29; As27 10.88 4.28 13.20; As31 10.92 8.62 12.76; Si125 13.04 6.55 16.59; H126 12.56 6.82 15.20; H127 12.69 7.72 17.43; H128 12.36 5.33 17.08; H129 14.51 6.34 16.53", "the saddle": "As4 8.56 7.39 16.00; As6 8.63 9.84 16.25; In13 6.35 6.65 14.64; In14 10.47 6.61 14.35; As27 10.89 4.27 13.19; As31 10.99 8.64 12.79; Si125 10.50 6.57 17.59; H126 11.34 6.66 16.08; H127 9.70 7.17 18.70; H128 10.25 5.11 17.53; H129 11.88 6.86 18.10", "the path's end": "As4 8.65 7.44 15.79; As6 8.65 9.89 16.21; In13 6.39 6.66 14.53; In14 10.94 6.60 14.63; As27 10.87 4.31 13.22; As31 10.95 8.54 12.84; Si125 8.60 6.77 18.03; H126 12.24 6.58 15.76; H127 7.37 7.28 18.69; H128 8.60 5.28 18.04; H129 9.80 7.28 18.73"}, "run_times": ["relaxations with the learned potential PET-MAD and D3(BJ) (124 atoms): 26 s on 8 vCPUs (AMD EPYC).", "search for the step's paths with the learned potential PET-MAD and D3(BJ) (129 atoms): 1,286 s on 16 vCPUs (Intel Xeon).", "r²SCAN+rVV10 relaxation in our DFT code, with the learned potential PET-MAD choosing the steps, 4 runs (124 to 129 atoms): 139 to 1,015 s each on 16 vCPUs (AMD EPYC, Intel Xeon).", "r²SCAN+rVV10 single point in our DFT code, with a search for lower electronic states, 6 runs (124 to 129 atoms): 220 to 1,468 s each on 16 vCPUs (AMD EPYC, Intel Xeon).", "r²SCAN+rVV10 relaxation of a molecule in our DFT code, with the learned potential PET-MAD choosing the steps (5 atoms): 19 s on 8 vCPUs (AMD EPYC).", "r²SCAN+rVV10 single point of a molecule in our DFT code, with a search for lower electronic states (5 atoms): 20 s on 8 vCPUs (AMD EPYC).", "r²SCAN+rVV10 search for saddles and their ends in our DFT code, with the learned potential PET-MAD choosing the steps (129 atoms): 4,073 s on 16 vCPUs (Intel Xeon).", "a run of our DFT code that needed more memory (129 atoms): 262 s on 16 vCPUs (AMD EPYC).", "r²SCAN+rVV10 single point in our DFT code, with a search for lower electronic states (129 atoms): 196 s on 32 vCPUs (AMD EPYC).", "rev-vdW-DF2 single point of a molecule in our DFT code, with a search for lower electronic states (5 atoms): 10 s on 8 vCPUs (AMD EPYC).", "RPBE single point of a molecule in our DFT code, with a search for lower electronic states (5 atoms): 6 s on 8 vCPUs (AMD EPYC).", "HSE06-D3(BJ) single point of a molecule in our DFT code, with a search for lower electronic states (5 atoms): 15 s on 8 vCPUs (AMD EPYC).", "rev-vdW-DF2 single point in our DFT code, with a search for lower electronic states (124 atoms): 229 s on 16 vCPUs (AMD EPYC).", "RPBE single point in our DFT code, with a search for lower electronic states (124 atoms): 192 s on 16 vCPUs (AMD EPYC).", "HSE06-D3(BJ) single point in our DFT code, with a search for lower electronic states (124 atoms): 43 s on one H200.", "rev-vdW-DF2 single points on 3 structures in our DFT code, with a search for lower electronic states (129 atoms): 1,598 s on 16 vCPUs (Intel Xeon).", "RPBE single points on 3 structures in our DFT code, with a search for lower electronic states (129 atoms): 1,022 s on 16 vCPUs (Intel Xeon).", "HSE06-D3(BJ) single points on 3 structures in our DFT code, with a search for lower electronic states (129 atoms): 128 s on one H100.", "r²SCAN+rVV10 force constants by finite differences in our DFT code, 4 runs (124 to 129 atoms): 985 to 4,725 s each on 16 vCPUs (AMD EPYC, Intel Xeon).", "r²SCAN+rVV10 force constants by finite differences in our DFT code (5 atoms): 48 s on 8 vCPUs (AMD EPYC)."]}